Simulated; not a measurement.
{"property": "core-level binding energies and their shifts (XPS)", "surface": "hydroxylated anatase TiO₂(001), with 4.7 terminal OH per nm²", "species": "What this step leaves on the surface.", "step": "Surface group's replacement, on hydroxylated anatase TiO₂(001), with 4.7 terminal OH per nm²: MeSO₃H replaces a surface OH with O₃SMe, releasing H₂O", "equation": "OH* + MeSO₃H → O₃SMe* + H₂O", "notation": "A star marks what is bound to the surface.", "molecules": ["MeSO₃H, methanesulfonic acid", "H₂O, water"], "structure_from": "r²SCAN+rVV10 in our DFT code relaxed it, after a search with a learned potential. In that functional the step's energy is -0.54 eV, where a negative one is downhill. That doesn't show that the step occurs, and the product may have lower forms.", "series": ["Core levels after a step on several surfaces: MeSO₃H replaces a surface OH with O₃SMe, releasing H₂O, changing the surface", "Core levels after a step on hydroxylated anatase TiO₂(001), with 4.7 terminal OH per nm²: HY replaces a surface OH with Y, releasing H₂O, changing the molecule HY"], "slab": "The slab was cut from the bulk crystal, with 4 trilayers, of which the lowest 2 are held. Split water has opened every third row of its Ti–O–Ti bridges, at places that were sought with the learned potential PET-MAD and ranked in r²SCAN+rVV10. Its back has the same ending, which is held too. Here its cell has 80 O, 36 Ti, 14 H, C and S in all, on 1.28 nm², which makes 0.78 of the added species per nm². The spacing of the opened rows is this cell's, and the slab leaves out the real clean face's reconstruction. One OH in six gives no hydrogen bond.", "definition": "A binding energy is the energy that takes one electron out of that atom's core shell, with the other electrons relaxed and the nuclei held, as in the main line of an X-ray photoelectron spectrum (XPS). It counts from the clean face's vacuum level, with the substrate's own lines held where they are on the clean face, as spectra are aligned in practice. A measured spectrum counts from the sample's Fermi level, and so lies several eV lower, so it's the distances between the lines here, the substrate's included, that compare with one. A shift is this line less the other, so that a positive one is a higher binding energy. Its initial-state part is the change in the depth of the shell's Kohn–Sham level without a hole, and its final-state part is the rest, which is negative where the hole is better screened. Satellites, multiplets and vibrations are left out.", "method": "Plane-wave PAW DFT in VASP 6.6.1, in r²SCAN, HSE06 and PBEsol, all on that one structure, with a cutoff of 450 eV, real-space projectors, Gaussian smearing of 0.05 eV, a shifted 2×2 mesh, and the Coulomb kernel cut off across the vacuum. The PAW files are O, Ti_sv, H, C and S_GW. Each energy is the difference of two self-consistent total energies, with and without the hole (ΔSCF). The hole is spherical and has no spin, and the rest of the core is frozen. The runs have no spin. The electron leaves the slab. Our own classical correction turns the thin slab, with a hole in every cell, into a thick solid with one hole. It treats the hole as a charge in a layered dielectric (after Komsa and Pasquarello, Phys. Rev. Lett. 110, 095505, 2013), whose permittivity is the slab's own answer to a field in r²SCAN. With a hole the bands' fillings are held, with few or no empty bands, so VASP's warnings of too few bands and of their order are expected. The energy is minimised until a step gains under 3 meV, or for at most 16 steps (twice, if those still gain over 30), in PBEsol from the ground state's orbitals, and then in each other functional from the last one's. That aims at the state which grows out of the ground state, though where the hole pulls an empty level down, electrons can drift into it. HSE06 took one point of that mesh, plus r²SCAN's change from there to the whole mesh. Charges are Bader's, from critic2, and count the hole's own. They're only a rough guide to a shift, since a hole makes its atom's basin swell, and the border between two atoms of one element moves easily. So a species' gain of Bader electrons overstates what the hole draws from the slab, most of all where its atom is bonded to the surface. A bond here is a distance within about 0.4 Å of the sum of two covalent radii.", "scale": "The calculation gives only differences, so each functional is made to match one measured line of each element, which no shift depends on: O 1s at 539.9 eV in H2O gas (as given by Ozaki et al., 2016); S 2p3/2 at 170.2 eV in H2S gas (as given by Jolly, 1980); C 1s at 290.84 eV in CH4 gas (as given by Wang and Chong, 2025); Ti 2p3/2 at 453.8 eV from the Fermi level in titanium (as given by the X-Ray Data Booklet), with HSE06 made to match r²SCAN on TiCl4 gas instead. ", "known_errors": "Our lab check was on OH, water and small molecules on oxides, half of them on TiO₂. r²SCAN missed 14 measured shifts between two lines of one element in one sample by 0.30 eV on average, or 11% of their mean size (HSE06 by 0.31 eV and PBEsol by 0.29 eV), and by 1.1 at most, and had the right sign in 14 of the 14 of 0.2 eV or more. It missed 4 distances between lines of unlike elements by 0.34 eV on average, or 0.16% (HSE06 by 0.26 eV and PBEsol by 0.53 eV), and by 0.5 at most. That met our own marks. It had no case like this one, with such a species on this sort of substrate, so these values' errors may be larger. A transition metal's own line in a compound is less sure: r²SCAN missed 6 measured shifts of Ti, Cr, Fe and Co between gases by 0.45 eV on average, or 18% (HSE06 by 0.30 eV). The scale of Ti is set in a metallic crystal, and carries over to other materials less well. On such scales r²SCAN's binding energies of gases were off from measurements by -0.1 to +0.1 eV for Sn, -1.2 to -0.3 eV for Ti, -1.1 to -0.3 eV for Cr, +0.3 to +0.4 eV for Fe and +0.2 to +0.9 eV for Co (at most 0.3%), and no other element was tested. A distance between such a line and another element's has that error too, and shifts between like compounds should be surer. On the molecules by which we chose the PAW files, r²SCAN's shifts differed on average from those of all-electron PySCF, whose whole core relaxes, by 0.03 eV for O (2%; 8 molecules; 0.05 eV in the final-state part alone), 0.29 eV for S (6%; 6 molecules; 0.05 eV in the final-state part alone), 0.05 eV for C (1%; 10 molecules; 0.03 eV in the final-state part alone) and 0.09 eV for Ti (3%; 3 molecules; 0.10 eV in the final-state part alone). In tests on a few insulators and semiconductors, a line moved by 0.03 eV on average and 0.16 at most with the holes twice as far apart, at the same coverage (21 holes, in PBEsol); by 0.03 eV on average and 0.10 at most with a thicker slab (9 holes, in PBEsol); by 0.01 eV on average and 0.08 at most with a finer k-mesh (15 holes, in PBEsol); by 0.03 eV on average and 0.13 at most with a cutoff of 600 eV and exact projectors (9 holes, in r²SCAN). Between our thin slabs of one compound, the distance of the substrate's own lines from each other varies by up to about 0.4 eV (0.7 in SrTiO₃). No shift of a surface species from a free molecule was checked against measurements, and such a one also has the error of the face's vacuum level. The lines are for this coverage, and include the field of the species in the other cells. In three PBEsol tests outside metals, a quarter of the coverage moved a line by 0.14 to 0.37 eV, or 14 to 27% of the species' change to the vacuum level. A line also depends on its structure: bonds 0.02 Å shorter moved one molecule's Hf 4f by 0.22 eV.", "substrate": {"about": "Its own lines are of a hole on one atom near the clean slab's middle, which is only 5 Å under its outermost atoms, moved by their initial-state shifts to the mean of that element's atoms there.", "binding_energy_eV": {"Ti 2p3/2": {"r²SCAN": 463.5, "HSE06": 463.84, "PBEsol": 463.03}, "O 1s": {"r²SCAN": 535.65, "HSE06": 535.76, "PBEsol": 535.69}}, "standard_deviation_of_those_atoms'_levels_in_r²SCAN_eV": {"Ti": 0.06, "O": 0.12}, "electronic_permittivity_in_the_slab's_middle_in_r²SCAN": 5.7, "change_of_the_vacuum_level_from_the_clean_face's_in_r²SCAN_eV": -0.29}, "lines": [{"line": "O 1s", "atom": "O1", "which_is": "O in CH3O3S, bonded to S, and to Ti of the surface", "atoms_like_it_with_itself": 2, "bond_lengths_ang": {"S": [1.5], "surface Ti": [2.02]}, "height_over_the_clean_face's_outermost_heavy_atom_ang": 0.4, "binding_energy_eV": {"r²SCAN": 537.84, "HSE06": 537.92, "PBEsol": 537.78}, "shifts": [{"from": "the substrate's own line", "eV": {"r²SCAN": 2.19, "HSE06": 2.16, "PBEsol": 2.1}, "initial-state_part_in_r²SCAN_eV": 0.72, "final-state_part_in_r²SCAN_eV": 1.47}, {"from": "free MeSO3H's O bonded to S", "eV": {"r²SCAN": -0.6, "HSE06": -0.53, "PBEsol": -0.73}, "initial-state_part_in_r²SCAN_eV": 1.32, "final-state_part_in_r²SCAN_eV": -1.92}], "in_r²SCAN": {"bader_charge_without_and_with_the_hole_e": [-1.33, -0.77], "species'_gain_of_bader_electrons_with_the_hole": 0.22, "correction_for_the_hole's_images_already_included_eV": 2.66}}, {"line": "S 2p3/2", "atom": "S2", "which_is": "S in CH3O3S, bonded to 3 O and C", "atoms_like_it_with_itself": 1, "bond_lengths_ang": {"O": [1.42, 1.5, 1.5], "C": [1.76]}, "height_over_the_clean_face's_outermost_heavy_atom_ang": 1.2, "binding_energy_eV": {"r²SCAN": 174.11, "HSE06": 174.38, "PBEsol": 173.68}, "shifts": [{"from": "free MeSO3H's S bonded to 3 O and C", "eV": {"r²SCAN": -0.76, "HSE06": -0.7, "PBEsol": -0.86}, "initial-state_part_in_r²SCAN_eV": 0.81, "final-state_part_in_r²SCAN_eV": -1.57}], "in_r²SCAN": {"bader_charge_without_and_with_the_hole_e": [3.19, 2.39], "species'_gain_of_bader_electrons_with_the_hole": 0.2, "correction_for_the_hole's_images_already_included_eV": 2.76}}, {"line": "C 1s", "atom": "C3", "which_is": "C in CH3O3S, bonded to 3 H and S", "atoms_like_it_with_itself": 1, "bond_lengths_ang": {"H": [1.09, 1.09, 1.09], "S": [1.76]}, "height_over_the_clean_face's_outermost_heavy_atom_ang": 1.9, "binding_energy_eV": {"r²SCAN": 291.16, "HSE06": 291.28, "PBEsol": 291.06}, "shifts": [{"from": "free MeSO3H's C bonded to 3 H and S", "eV": {"r²SCAN": -0.97, "HSE06": -0.92, "PBEsol": -1.04}, "initial-state_part_in_r²SCAN_eV": 0.31, "final-state_part_in_r²SCAN_eV": -1.28}], "in_r²SCAN": {"bader_charge_without_and_with_the_hole_e": [-0.17, -1.2], "species'_gain_of_bader_electrons_with_the_hole": 0.15, "correction_for_the_hole's_images_already_included_eV": 2.86}}, {"line": "O 1s", "atom": "O4", "which_is": "O in CH3O3S, bonded to S", "atoms_like_it_with_itself": 1, "bond_lengths_ang": {"S": [1.42]}, "height_over_the_clean_face's_outermost_heavy_atom_ang": 2.2, "binding_energy_eV": {"r²SCAN": 537.47, "HSE06": 537.53, "PBEsol": 537.46}, "shifts": [{"from": "the substrate's own line", "eV": {"r²SCAN": 1.82, "HSE06": 1.77, "PBEsol": 1.78}, "initial-state_part_in_r²SCAN_eV": -0.16, "final-state_part_in_r²SCAN_eV": 1.98}, {"from": "free MeSO3H's O bonded to S", "eV": {"r²SCAN": -0.97, "HSE06": -0.92, "PBEsol": -1.06}, "initial-state_part_in_r²SCAN_eV": 0.43, "final-state_part_in_r²SCAN_eV": -1.4}], "in_r²SCAN": {"bader_charge_without_and_with_the_hole_e": [-1.3, -0.72], "species'_gain_of_bader_electrons_with_the_hole": 0.18, "correction_for_the_hole's_images_already_included_eV": 2.84}}, {"line": "Ti 2p3/2", "atom": "Ti5", "which_is": "surface Ti bonded to 5 O, and to O of the species", "atoms_like_it_with_itself": 1, "bond_lengths_ang": {"O": [1.69, 1.96, 1.97, 2.01, 2.6], "species O": [2.02]}, "height_over_the_clean_face's_outermost_heavy_atom_ang": -1.6, "binding_energy_eV": {"r²SCAN": 463.18, "HSE06": 463.41, "PBEsol": 462.73}, "shifts": [{"from": "the substrate's own line", "eV": {"r²SCAN": -0.32, "HSE06": -0.43, "PBEsol": -0.31}, "initial-state_part_in_r²SCAN_eV": -0.63, "final-state_part_in_r²SCAN_eV": 0.31}], "in_r²SCAN": {"bader_charge_without_and_with_the_hole_e": [2.27, 2.09], "correction_for_the_hole's_images_already_included_eV": 2.34}}, {"line": "Ti 2p3/2", "atom": "Ti6", "which_is": "surface Ti bonded to 5 O, and to O of the species", "atoms_like_it_with_itself": 1, "bond_lengths_ang": {"O": [1.85, 1.92, 1.92, 1.98, 2.04], "species O": [2.01]}, "height_over_the_clean_face's_outermost_heavy_atom_ang": -1.6, "binding_energy_eV": {"r²SCAN": 463.64, "HSE06": 463.99, "PBEsol": 463.16}, "shifts": [{"from": "the substrate's own line", "eV": {"r²SCAN": 0.14, "HSE06": 0.15, "PBEsol": 0.13}, "initial-state_part_in_r²SCAN_eV": 0.07, "final-state_part_in_r²SCAN_eV": 0.07}], "in_r²SCAN": {"bader_charge_without_and_with_the_hole_e": [2.35, 2.15], "correction_for_the_hole's_images_already_included_eV": 2.34}}, {"line": "O 1s", "atom": "O7", "which_is": "surface O bonded to H and 2 Ti", "atoms_like_it_with_itself": 1, "bond_lengths_ang": {"H": [0.97], "Ti": [1.92, 2.6]}, "height_over_the_clean_face's_outermost_heavy_atom_ang": -0.9, "binding_energy_eV": {"r²SCAN": 536.85, "HSE06": 536.92, "PBEsol": 536.76}, "shifts": [{"from": "the substrate's own line", "eV": {"r²SCAN": 1.2, "HSE06": 1.16, "PBEsol": 1.07}, "initial-state_part_in_r²SCAN_eV": -0.05, "final-state_part_in_r²SCAN_eV": 1.25}], "in_r²SCAN": {"bader_charge_without_and_with_the_hole_e": [-1.24, -0.87], "correction_for_the_hole's_images_already_included_eV": 2.39}}], "agreement_of_the_functionals": {"shifts_whose_sign_they_agree_on": 9, "shifts_whose_sign_they_disagree_on": 0, "their_mean_span": "0.11 eV, or 11% of the shifts' mean size"}, "clean_face's_top_atoms'_binding_energies_in_r²SCAN_eV": ["O bonded to H and Ti, 0.1 Å deep: 536.17", "O bonded to H and Ti, 0.1 Å deep: 536.97", "Ti bonded to 5 O, 1.7 Å deep: 463.21", "O bonded to 2 Ti, 0.9 Å deep: 535.73", "O bonded to 3 Ti, 1.9 Å deep: 535.79", "O bonded to 3 Ti, 3.5 Å deep: 535.63"], "structure": {"about": "In Å, with z along the outward normal. The atoms with lines are numbered, and the rest of the species and the slab's nearest atoms follow.", "cell_ang": [[11.325, 0.0, 0.0], [0.0, 11.325, 0.0], [0.0, 0.0, 24.0]], "atoms": ["O1 0.00 0.00 0.00", "S2 -0.05 1.26 0.81", "C3 -1.67 1.27 1.49", "O4 0.93 1.30 1.84", "Ti5 -0.01 -0.42 -1.98", "Ti6 0.00 3.19 -1.94", "O7 0.11 8.42 -1.24", "O -0.02 2.50 -0.05", "H -1.76 0.38 2.12", "H -2.40 1.24 0.68", "H -1.78 2.17 2.08", "H 0.94 8.51 -0.75", "O -0.03 1.24 -2.25", "O 0.02 4.98 -1.44", "O 1.86 3.14 -2.40", "O -1.87 3.17 -2.40", "Ti -0.02 6.69 -2.07", "O 1.89 -0.74 -2.31", "O -1.93 -0.76 -2.28", "O -0.02 -0.88 -3.93", "O 0.00 3.25 -3.98", "O -3.67 1.39 -1.33", "O 1.93 6.72 -2.38", "O -1.91 6.75 -2.38", "Ti -1.89 -0.78 -4.31", "Ti 1.87 -0.79 -4.30", "Ti 1.83 3.04 -4.37", "Ti -1.83 3.05 -4.36", "O 0.00 6.79 -3.96", "O -4.11 -1.33 -0.45", "Ti -3.77 -0.29 -1.94", "Ti -3.76 3.07 -2.08"]}, "run_times": ["the ground state of a slab in VASP, in PBEsol and then r²SCAN, with its answer to a field (132 atoms): 1,698 s on 16 vCPUs (AMD EPYC).", "the ground state of a slab in VASP, in PBEsol and then r²SCAN and then HSE06 (132 atoms): 2,433 s on 16 vCPUs (Intel Xeon).", "a core hole of a slab in VASP, in PBEsol and then r²SCAN, 7 runs (132 atoms): 575 to 1,063 s each on 16 vCPUs (AMD EPYC, Intel Xeon).", "a core hole of a slab in VASP, in PBEsol and then r²SCAN and then HSE06, 7 runs (132 atoms): 2,718 to 3,899 s each on 16 vCPUs (AMD EPYC, Intel Xeon)."]}